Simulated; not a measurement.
{"formula": "Cr3Ni5", "space_group": "Cmmm", "property": "magnetic ground state among collinear orders", "method": {"name": "r²SCAN", "program": "dft", "known_error": "On metals of V to Ni other than oxides and halides in our tests, it told rightly whether a magnet has a net moment or is an antiferromagnet in 82 of 96, made strong magnets' net moments 14% too large on average, and gave moments to 13 of 22 that have no magnetic order. Its competing phases and elements may have used one too. Put on one zero, their energies agreed within 0.13 meV per atom in nine of ten, but about one magnetic run in fifty ended in another state."}, "notes": ["The moments are spins alone, and a site's is that within a sphere whose radius is about 0.4 of its atom's shortest bond.", "A label such as Cr1 counts that element's sites, in the structure's order.", "The polarisation is averaged over about 0.1 eV.", "Moments that are too large can reverse the polarisation's sign, as they do in iron.", "r²SCAN puts the magnetic metals Cr, Fe and Co too low in energy beside many of their compounds, so one that has been made can seem unstable, most of all where that element is among its competing phases.", "In our tests r²SCAN made most magnetic metals' net moments too large, a few by over half. A weak moment can be several times too large, and even a large one may not be real.", "r²SCAN's large moments on Cr made several metals' volumes over 5% too large in our tests."], "caution": "Some of these results are doubtful; see the notes after them.", "values": {"magnetic_order": "ferrimagnetic", "kind_of_order_is_decided_in_this_method": true, "net_moment_μB_per_formula_unit": 4.4, "magnetisation_T": 0.56, "site_moments_μB": {"Cr1": -2.55, "Cr2": 2.56, "Ni1": 0.54, "Ni2": 0.32, "Ni3": 0.36}, "spin_polarisation_at_fermi_level_percent": 32, "list_of_orders": [{"order": "the ground state's order (spins opposed in all of the Cr1–Cr2 pairs at 2.52 Å, none of the Cr2–Cr2 pairs at 3.53 Å and none at 3.61 Å)", "energy_meV_per_magnetic_atom": 0}, {"order": "the ground state's order (spins opposed in all of the Cr1–Cr2 pairs at 2.52 Å, none of the Cr2–Cr2 pairs at 3.53 Å and none at 3.61 Å) with the moments on Ni reversed", "energy_meV_per_magnetic_atom": 6.9}, {"order": "spins opposed in all of the Cr1–Cr2 pairs at 2.52 Å, 1/3 of the Cr2–Cr2 pairs at 3.53 Å and half at 3.61 Å", "energy_meV_per_magnetic_atom": 52}]}, "structure": {"cell": {"a": 7.112, "b": 7.225, "c": 3.537}, "sites": [["Cr", "2a", 0, 0, 0], ["Cr", "4h", 0.252, 0, 0.5], ["Ni", "2b", 0.5, 0, 0], ["Ni", "4e", 0.25, 0.25, 0], ["Ni", "4j", 0, 0.2538, 0.5]], "relaxed_in": "r²SCAN", "starting_structure": "a calculated one from the Alexandria database"}, "ground_state": {"method": "r²SCAN", "program": "dft", "energy_above_hull_meV_per_atom": 34}, "notes_on_the_results": {"notes": ["By their coarse meshes of k-points, the list's energies can be several meV off.", "Spins are parallel out to 2.50 Å, and opposed in all of the Cr1–Cr2 pairs at 2.52 Å and in none of the Cr2–Cr2 pairs at 3.53 Å. That leaves out the Ni atoms with smaller moments.", "This is the lowest state found from 15 collinear starts. The list's distances and energies, per magnetic atom, are from rougher runs with fewer k-points, on the structure relaxed from parallel spins. Some spins of a parallel start turned over by themselves, so there is no relaxed parallel state to compare with. The list leaves out further states, from +122 up. The atoms that count as magnetic here are all of the Cr and 1/5 of the Ni."]}}